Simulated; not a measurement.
{"formula": "CaMn(C3H2O4)2·4H2O", "space_group": "C2/c", "property": "a calculation that gave no result", "of": {"calculation": "magnetocrystalline anisotropy", "settings": {"functional": "r2SCAN", "self-consistent": false}}, "method": {"name": "magnetocrystalline anisotropy, for the crystal as relaxed in r²SCAN+U+rVV10 (U = 1.7 eV on Mn)", "program": "dft"}, "notes": ["The remaining notes are on the crystal's structure and ground state.", "In our tests on oxides of divalent Mn or Ni, the gap in r²SCAN with a U was mostly too narrow, by up to 1.8 eV.", "r²SCAN+U+rVV10 can choose the wrong magnetic order, or give one to a crystal that really has none."], "caution": "The crystal's structure or ground state is in some doubt; see the notes after the results.", "structure": {"cell": {"a": 13.504, "b": 7.529, "c": 13.165, "beta": 119.27}, "sites": [["Ca", "4e", 0, 0.117, 0.25], ["Mn", "4c", 0.25, 0.25, 0], ["H", "8f", 0.0344, 0.1983, 0.9738], ["H", "8f", 0.0952, 0.3055, 0.0904], ["H", "8f", 0.119, 0.3872, 0.6246], ["H", "8f", 0.1482, 0.3231, 0.445], ["H", "8f", 0.1647, 0.1406, 0.5087], ["H", "8f", 0.2542, 0.3399, 0.7442], ["C", "8f", 0.1248, 0.175, 0.7348], ["C", "8f", 0.1559, 0.4912, 0.2869], ["C", "8f", 0.1639, 0.3553, 0.717], ["O", "8f", 0.0702, 0.0771, 0.6478], ["O", "8f", 0.1088, 0.2155, 0.4478], ["O", "8f", 0.0992, 0.2763, 0.0201], ["O", "8f", 0.1089, 0.3516, 0.2323], ["O", "8f", 0.1484, 0.1224, 0.8361], ["O", "8f", 0.1993, 0.4943, 0.8965]], "relaxed_in": "r²SCAN+U+rVV10 (U = 1.7 eV on Mn)", "starting_structure": "a measured one from the Crystallography Open Database"}, "ground_state": {"method": "r²SCAN+U+rVV10", "program": "dft", "energy_above_hull_meV_per_atom": 71, "magnetic_order": "ferromagnetic", "kind_of_order_is_decided_in_this_method": false}, "notes_on_the_results": {"notes": ["The anisotropy is not settled, since second variation comes out unstable, and self-consistent runs alone aren't made for an order of so low a symmetry. The finest k-mesh has 15 points, with a smearing of 0.05 eV. An unstable response may be the method's fault, or the calculated collinear order may be no minimum.", "The remaining notes are on the crystal's structure and ground state.", "The magnetic order is undecided, since the lowest states are too close to rank with confidence.", "The gap depends on the order: in r²SCAN+U+rVV10 and on the same k-points, another state, with opposed spins and no net moment, has a gap that is 0.05 eV wider."]}, "run_times": {"this_calculation": ["r²SCAN single point with force-theorem magnetic anisotropy, stopped by an error, 3 runs (64 atoms, 15 k-points, spin-polarised): 66 s to 1.9 min each on 16 vCPUs (AMD EPYC), summing to 4.3 min.", "r²SCAN single point (64 atoms, 15 k-points, spin-polarised): 31 s on 16 vCPUs (AMD EPYC).", "pymatgen, Ewald sums of magnetic dipoles: 1 s on 4 vCPUs (AMD EPYC).", "Together these used 78 vCPU-minutes."]}}